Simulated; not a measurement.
{"formula": "Zr2ZnIn5", "space_group": "Pbam", "property": "orbital make-up of the electronic states", "method": {"name": "r²SCAN, with Löwdin's projections of the states", "program": "our DFT code", "known_error": "In our tests on 61 crystals, our DFT code and VASP agreed within 0.05 eV on a centre and 1 point on a share nine times in ten, but another choice of orbitals often changes a share by 10 to 60% of itself, and typically moves a centre by 0.1 eV, or by 0.3 for an early metal's d and 0.7 for a metal's p."}, "notes": ["Our DFT code projects the states on free atoms' orbitals, made orthogonal by Löwdin's method, and our own script averages over energy, so counts and shares are approximate.", "A shell's centre is the mean energy of the middle 80% of its filled states, over all its element's atoms, and its marks are the means around their 10% and 90% points. Its count includes its share of the bonds, so a formally empty shell has one too.", "In our tests against measurement (in arXiv:1505.05245 and arXiv:2007.11150), r²SCAN put the d states of Zn and Cd 1.6 to 3.2 eV too high.", "Energies are from the Fermi level, and states are counted down to −17 eV. A shell may have gaps between its marks, so its centre is a mean and needn't be a level. Weight in a distant band can pull a mark far out, and the centre too.", "Densities of states are of both spins, and are converged to about 5%, except beside narrow peaks and in dips. Those at the Fermi level are averaged over about 0.1 eV, so beside a steep edge they take in its tail.", "The rest of the states lies in shells that aren't named, such as most elements' outer s, or in no orbital, as between the atoms. Most metals' empty p shells aren't projected on, so their neighbours' counts and shares take in part of that weight.", "These states are calculated without spin–orbit coupling, which would split In 5p."], "structure": {"cell": {"a": 6.22, "b": 12.402, "c": 4.39}, "sites": [["Zr", "4g", 0.2459, 0.3747, 0], ["Zn", "2b", 0, 0, 0.5], ["In", "2d", 0, 0.5, 0.5], ["In", "4g", 0.2387, 0.1195, 0], ["In", "4h", 0.0032, 0.7551, 0.5]], "relaxed_in": "r²SCAN", "starting_structure": "a calculated one from the Alexandria database"}, "values": {"filled_shells": {"Zr 4d": {"electrons_per_atom": 3.4, "centre_eV": -2.33, "lower_mark_eV": -5.7, "upper_mark_eV": -0.6}, "Zn 3d": {"electrons_per_atom": 10.0, "centre_eV": -7.9, "lower_mark_eV": -8.0, "upper_mark_eV": -7.7}, "In 5s": {"electrons_per_atom": 1.1, "centre_eV": -6.36, "lower_mark_eV": -9.5, "upper_mark_eV": -2.6}, "In 5p": {"electrons_per_atom": 2.2, "centre_eV": -3.91, "lower_mark_eV": -8.2, "upper_mark_eV": -1.3}}, "states_at_the_fermi_level_per_eV_per_atom": 0.34, "mean_states_per_eV_per_atom_in_ranges_from_the_fermi_level": {"−1.5 to 0 eV": 0.31, "−0.3 to 0 eV": 0.3, "0 to 0.3 eV": 0.41, "0 to 1.5 eV": 0.74}, "shares_at_the_fermi_level_percent": {"Zr 4d": 39, "In 5p": 31, "In 5s": 18, "the rest": 11}, "states_at_the_fermi_level_per_eV_per_atom_of_its_element": {"Zr 4d": 0.53, "Zn 3d": 0.007, "In 5s": 0.096, "In 5p": 0.17}}, "ground_state": {"method": "r²SCAN", "program": "our DFT code", "energy_above_hull_meV_per_atom": 35, "magnetic_order": "none"}, "notes_on_the_results": {"notes": ["Within 1.5 eV of the Fermi level the density of states, per eV and atom and averaged over about 0.1 eV, is highest (1.28) at +1.35 eV. Within 1.5 eV of the Fermi level it is lowest (0.28) at −0.95 eV."]}, "run_times": {"this_property": ["Our DFT code, r²SCAN single point with density of states (16 atoms, 144 k-points, 990-point k-mesh for the density of states): 59 s on 16 vCPUs (AMD EPYC)."]}}